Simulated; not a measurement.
{"formula": "UIBrF", "space_group": "R3m", "property": "refractive index and optical absorption", "method": {"name": "r²SCAN+rVV10 by independent particles, moved to HSE06's gap, without excitons, local fields, phonons or spin–orbit coupling", "program": "dft", "known_error": "We have no test on magnets, and in our tests on 54 other crystals with direct gaps over 1.2 eV, it missed the refractive index measured below the gap by 3% on average."}, "notes": ["Spin–orbit coupling, which is left out, splits a partly filled f shell, and may change the gap and this spectrum markedly.", "The onsets share the error of HSE06's gap. We have no test on such magnets, and in our tests on four magnetic dioxides of actinides HSE06 missed the measured gap by 0.3 eV on average.", "Coordinates of k are in the reciprocal axes of the conventional cell.", "The remaining notes are on the crystal's structure and ground state.", "A partly filled 5f shell has several states in r²SCAN, and a calculation can end in one that is up to 0.1 eV per atom above the lowest, with another gap and another ranking of the magnetic orders.", "The ground state's moments on uranium are the spins alone, without the orbital moments that spin–orbit coupling brings. The real moments on uranium, and their order, may be quite different, or they may vanish.", "r²SCAN puts the filled 5f levels of uranium too high and the empty ones too low, so the real gap may be much wider than r²SCAN's, as it was by 1.5 to 2 eV in our tests of three dioxides.", "With spin–orbit coupling a gap in r²SCAN+rVV10 is usually too narrow, so it needn't be nearer the real one than the gap without.", "r²SCAN+rVV10 can choose the wrong magnetic order, or give one to a crystal that really has none."], "caution": "Some of these results are doubtful; see the notes after them.", "structure": {"cell": {"a": 4.215, "c": 22.156}, "sites": [["U", "3a", 0, 0, 0], ["I", "3a", 0, 0, 0.4334], ["Br", "3a", 0, 0, 0.2466], ["F", "3a", 0, 0, 0.6656]], "relaxed_in": "r²SCAN+rVV10", "starting_structure": "a calculated one from the Alexandria database"}, "values": {"refractive_index_at_long_wavelengths": 2.04, "electronic_permittivity": 4.16, "refractive_index_at_589_nm": 2.16, "refractive_index_at_589_nm_by_polarisation": {"across c": 2.19, "along c": 2.1}, "birefringence_at_long_wavelengths": 0.031, "birefringence_at_589_nm": 0.119, "abbe_number": null, "onset_of_direct_absorption_at_1_per_μm_eV": 2.38, "onset_above_band_gap_eV": 0.21, "onset_of_direct_absorption_at_10_per_μm_eV": 2.59, "direct_absorption_at_589_nm_per_μm": 0, "efficiency_of_an_ideal_solar_cell_0.5_μm_thick_by_direct_absorption_percent": 13.5}, "ground_state": {"method": "r²SCAN+rVV10", "program": "dft", "energy_above_hull_meV_per_atom": 0, "magnetic_order": "ferromagnetic", "kind_of_order_is_decided_in_this_method": false}, "notes_on_the_results": {"notes": ["Every transition is moved up by 1.25 eV, which makes the least direct gap 2.28 eV, as in HSE06. The band gap in HSE06 is 2.17 eV, and without phonons nothing is absorbed between the two.", "The transition across r²SCAN+rVV10's least direct gap, at the zone-boundary point k = (0, 0, 1.5), is forbidden or nearly so: its Kane energy 2|p|²/m is under 0.01 eV. The first transition at that point whose mean Kane energy is 1 eV or more lies 2.26 eV higher.", "Some polarisation reaches 1 per μm at 2.36 eV, and at 2.65 eV all of them do, a spread of 0.29 eV. By axis, it is first reached at 2.37 eV across c and 2.43 eV along c.", "Up to 9 eV, the mean ε₂, smoothed by 0.1 eV, has peaks of 1.2 at 2.7 eV, 2.4 at 6.0 eV and 7.1 at 8.2 eV.", "The mean index rises by 0.2358 from 656 to 486 nm, for an Abbe number of 4.9, which doesn't count, since the crystal absorbs at or near those wavelengths.", "Sunlight (AM1.5G) offers 11.1 mA/cm² above the band gap of 2.17 eV, of which a film 500 nm thick on a mirror, with no reflection at its front, absorbs 7.9 by direct transitions. With only the radiative loss of a perfect absorber with that gap, a film's efficiency would be 13.5%. That is as uncertain as the absorption near the edge.", "The shift exceeds the gap that it corrects, so the strength of the absorption near the edge is uncertain. Where that absorption is strong, the index is uncertain too, even at long wavelengths. In a magnet one shift for all transitions is crude, and those within an ion's own shell, which colour many such crystals, are missing. Its magnetic order, with its orbitals, has less symmetry than the given structure, and so adds to any difference between polarisations. Domains, or warmth, would average that part out. Local fields would lower the index and the absorption most for light polarised perpendicular to its layers. In our tests on four layered semiconductors, that index less the one within the layers was 0.2 to 0.6 too high, so a large birefringence may be half the real one, and a small one many times too small or of the wrong sign. With uranium, spin–orbit coupling could lower the edge by anything from almost nothing to about 1.2 eV, and no value from this spectrum is corrected for that. If p, d or f levels of uranium and I form a band edge, spin–orbit coupling mixes them, which can brighten a weak or forbidden transition, though not one that parity forbids, and can shrink the spread between polarisations. r²SCAN+rVV10 misplaces the f levels of uranium, so the transitions from or to them are unreliable.", "The order of its spins splits polarisations that the given structure makes alike, so the spread of the onsets is unsure, and the birefringence may owe something to that order.", "The remaining notes are on the crystal's structure and ground state.", "The magnetic order is undecided, since the lowest states are too close to rank with confidence.", "A distortion to a lower symmetry strains the crystal by up to 0.2% and shifts atoms by up to 0.02 Å, which is averaged out in the structure that is given."]}, "run_times": {"this_property": ["HSE06 single point with band energies, 2 runs (4 atoms, 64 k-points, bands at 6 k-points, spin-polarised): 5.0 to 5.5 min each on 16 vCPUs (AMD EPYC).", "PBEsol+U single point, 2 runs (4 atoms, 24 k-points, spin-polarised): 4 to 22 s each on 4 vCPUs (AMD EPYC).", "PBEsol+U search for the lowest filling of the orbitals (4 atoms, 24 k-points, spin-polarised, light settings): 20 s on 4 vCPUs (AMD EPYC).", "r²SCAN+rVV10 single point with independent-particle optics, 2 runs (4 atoms, 375 k-points, spin-polarised): 4.5 min (1 k-point for the optics, 20 empty bands) and 11 min (33 empty bands, k·p interpolation between the k-points) on 4 vCPUs (AMD EPYC).", "Together these used 3.9 vCPU-hours."]}}